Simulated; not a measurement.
{"formula": "CoPdPt2O6", "space_group": "Cmmm", "property": "effective masses", "method": {"name": "r²SCAN+U without spin–orbit coupling or phonons, as the bare bands' conductivity masses, averaged over each edge's carriers at 300 K", "program": "The DFT code and BoltzTraP2 26.3.1", "known_error": "We have no test on magnets, whose masses depend strongly on the functional and the U."}, "notes": ["A carrier's mass is the harmonic mean over directions.", "The distance to the next band is the least at one k-point, among the states within 0.1 eV of the edge.", "The moments are held in their order, which a real crystal may have lost at 300 K. Another order, even of nearly the same energy, can halve or double a heavy mass.", "These masses can depend strongly on the U, and with the same U two codes differed by a quarter in one of our tests. Real carriers in such a crystal may hop as small polarons, which are left out.", "The remaining notes are on the crystal's structure and ground state.", "In our tests on oxides, the gap in r²SCAN with a U missed measured ones by 0.5 eV on average, and was about as often too wide as too narrow.", "r²SCAN+U can choose the wrong magnetic order, or give one to a crystal that really has none."], "caution": "Some of these results are doubtful; see the notes after them.", "structure": {"cell": {"a": 7.051, "b": 9.942, "c": 3.17}, "sites": [["Co", "2a", 0, 0, 0], ["Pd", "2b", 0.5, 0, 0], ["Pt", "4f", 0.25, 0.25, 0.5], ["O", "4j", 0, 0.1483, 0.5], ["O", "8p", 0.2131, 0.3721, 0]], "relaxed_in": "r²SCAN+U (U = 2.3 eV on Co)", "starting_structure": "a calculated one from the Open Quantum Materials Database"}, "values": {"electron_mass_mₑ": 2.4, "electron_masses_by_direction_mₑ": {"along c": 1.5, "along a": 2.6, "along b": 4.7}, "electron_density_of_states_mass_mₑ": 3.7, "effective_density_of_conduction_states_at_300_K_per_cm3": 1.8e+20, "distance_to_the_next_conduction_band_of_its_spin_eV": 0.24, "hole_mass_mₑ": 1.4, "hole_masses_by_direction_mₑ": {"along c": 0.51, "along b": 13, "along a": 20}, "hole_density_of_states_mass_mₑ": 4.1, "effective_density_of_valence_states_at_300_K_per_cm3": 2.1e+20, "distance_to_the_next_valence_band_of_its_spin_eV": 0.47}, "ground_state": {"method": "r²SCAN+U", "program": "dft", "energy_above_hull_meV_per_atom": 0, "magnetic_order": "antiferromagnetic"}, "notes_on_the_results": {"notes": ["The gap of these bands, 0.95 eV, is well under HSE06's, 2.12, but HSE06 can overstate the gaps of such compounds, so either may be the nearer.", "The magnetic cell is twice as large as the crystal's primitive cell. That folds the bands, so the next band can be the same one, brought from another wavevector."]}, "run_times": {"this_property": ["r²SCAN+U single point with band energies, 7 runs (20 atoms, 180 k-points, spin-polarised): from 16 s (bands at 1 k-point) to 58 s (bands at 320 k-points) on 16 vCPUs (AMD EPYC), summing to 4.6 min.", "BoltzTraP2, band interpolation and Boltzmann transport (20 atoms, 6 bands, 576 irreducible k-points): 29 s on 4 vCPUs (AMD EPYC).", "Together these used 76 vCPU-minutes."]}}